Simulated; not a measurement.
{"material": "amorphous SiO₂/largely crystalline HfO₂ with an oxide layer of 75% Li and 25% Y", "family": "dipole layers between amorphous silica and largely crystalline hafnia", "design": {"dopant": "Y", "codopant": "Li", "share": 75}, "added_cations_1e14_per_cm2": {"Li": 5.44, "Y": 1.81}, "method": "Learned potentials made this structure. NEP89 quenched the two films, and PET-MAD relaxed them, and then, with every mass set to 25 u, melted the middle of the stack at 5000 K, held it at 3200 K for 4.5 ps, cooled it to 1400 K in 9 ps and then to 100 K, and relaxed it. r²SCAN at 500 eV (PAW, Γ point, dipole correction) then relaxed it for up to 12 steps, towards 0.12 eV/Å. Atoms tagged 0 stayed where the potentials put them, and those tagged 2 moved as one body. The undoped stacks' and crystalline oxides' values were calculated beforehand in the DFT code, with the same PAW files. A threshold shift is the vacuum step of a blank, which is the same stack with a layer of HfO₂, less this stack's.", "check_against_measurements": "This method missed its check: for six elements, differences between mean shifts were 0.32 V off, where 0.25 was allowed and predicting no change gives 0.44. That supports a large change's direction, and not its size. The other quantities are unchecked. No measured shift was compared for Li. Measured with Y alone, in other stacks: −0.14 V for 0.1 nm of its oxide, and −0.22 V for 0.7 nm (Zheng et al., IEEE Transactions on Electron Devices, 2022).", "limits": "There is no silicon channel, gate metal or fixed charge, and the layer was put at the interface by hand. The potentials have no explicit long-range electrostatics. PET-MAD's energies favour large dipoles more than r²SCAN's do, so it probably exaggerates differences between layers. The slab's free faces can set its gap. The melt's height is fixed by an assumed volume for each oxide, which the added thickness mostly repeats.", "note": "This is one small glass. Its step scatters from glass to glass by 0.6 to 1.2 V, depending on the layer, so only the mean of many is a prediction. A state's shares are as the DFT code divides it among the atoms, and another division would give other shares.", "zero_of_the_shifts": "The blank only adds HfO₂ to HfO₂, which should shift nothing, yet its vacuum step lies 0.26 ± 0.05 V from that of the stack with no layer, for an unknown cause. So the zero of these shifts is unsure by about that much, and those from the blank were mostly more negative than the measured ones.", "threshold_shift_of_all_cells_V": {"mean": -0.751, "standard_error": 0.082, "cells": 127, "mean_from_the_stack_with_no_layer": -0.49}, "r2SCAN": {"vacuum_step_hafnia_less_silica_eV": -0.96, "slab_gap_eV": 4.085, "highest_filled_state_shares": {"O": 0.93, "Si": 0.04, "Hf": 0.0, "Li": 0.03, "Y": 0.0}, "lowest_empty_state_shares": {"O": 0.4, "Si": 0.0, "Hf": 0.59, "Li": 0.0, "Y": 0.0}, "threshold_shift_V": -0.659, "largest_force_left_eV_per_angstrom": 1.374, "dopants": {"Li": {"effective_coordination_number": 2.28, "oxygen_bond_angstrom": 1.908, "share_of_its_oxygens_on_Si": 0.82, "share_of_its_oxygens_on_Hf": 0.36}, "Y": {"effective_coordination_number": 4.54, "oxygen_bond_angstrom": 2.253, "share_of_its_oxygens_on_Si": 0.55, "share_of_its_oxygens_on_Hf": 0.64}}, "Si_O_Si_bridges": 41, "oxygens_on_one_Si": 14, "O_O_bonds": 0}, "structure_from_the_learned_potentials": {"cell_angstrom": [10.5, 10.5, 28.0], "elements": "O O O O O O Si Si O Si Si O Si Si O O O Si O O O O O Si O Si O O O O O O Si O O Si Si Si O Si O O O O Si O O O Si O O Si Si Si O Si O O O Si O Si O O O Si O O O Si O O O Hf O Hf O O Hf O O O O O Hf Hf O O O O O O Hf O Hf O O O O Hf O O O O O O Hf Hf Hf Hf O O Hf O O O Hf Hf O O O Hf O O O Hf Hf Hf O Hf O O O Hf Hf O O Hf O O O O O Hf Li O O O Li O Y Y O Li Li Li Li O", "tags": "01001011010111000000111110000110010111011001010100001110001000111111111121122112221212221211211211112221111212112222212221212222212112111211211111111111111111", "positions_angstrom": [[6.141, 8.973, 7.384], [7.166, 3.518, 15.135], [9.391, 1.949, 9.144], [10.166, 5.298, 6.338], [0.839, 7.719, 9.908], [6.963, 2.756, 8.496], [8.334, 3.212, 9.257], [8.376, 8.748, 14.898], [1.742, 6.793, 5.566], [2.476, 8.394, 12.878], [8.683, 5.002, 6.944], [9.839, 8.424, 15.647], [8.521, 3.86, 14.277], [3.777, 10.242, 14.767], [5.403, 3.307, 6.538], [3.148, 7.397, 7.742], [1.824, 9.548, 8.067], [3.17, 6.574, 6.338], [3.683, 3.306, 8.516], [4.172, 9.455, 9.133], [2.694, 9.898, 13.563], [8.744, 2.513, 13.293], [9.332, 6.914, 11.508], [2.184, 4.94, 10.804], [5.393, 7.409, 10.228], [0.199, 6.823, 6.088], [8.494, 9.266, 6.66], [4.538, 7.1, 5.609], [6.724, 8.22, 5.088], [1.21, 3.965, 10.021], [4.008, 1.738, 12.251], [7.877, 6.436, 6.722], [0.592, 8.653, 8.654], [1.336, 5.988, 11.704], [10.077, 9.801, 9.137], [9.03, 0.423, 9.61], [0.415, 7.262, 11.392], [5.229, 0.695, 12.434], [7.638, 0.006, 8.898], [8.902, 6.508, 13.053], [6.561, 1.589, 12.281], [3.407, 5.007, 6.589], [8.854, 4.558, 8.517], [2.721, 7.237, 13.933], [5.357, 8.448, 6.027], [8.116, 5.097, 13.27], [4.016, 9.436, 6.369], [3.062, 4.066, 11.908], [8.147, 7.855, 5.878], [7.968, 3.675, 6.258], [6.979, 1.038, 6.551], [7.304, 10.127, 7.371], [4.58, 8.771, 10.553], [4.938, 5.84, 9.938], [8.854, 0.693, 11.232], [4.506, 4.257, 7.505], [0.11, 7.644, 7.49], [5.345, 5.358, 8.418], [5.326, 9.968, 11.391], [3.329, 9.028, 7.817], [9.567, 7.525, 5.11], [6.842, 2.643, 6.886], [8.123, 3.235, 10.864], [10.27, 6.339, 13.814], [3.291, 5.802, 9.999], [8.077, 1.989, 11.924], [1.395, 2.056, 12.628], [3.911, 8.971, 15.693], [5.523, 4.793, 10.97], [2.8, 2.75, 12.861], [0.904, 8.506, 12.378], [8.275, 10.303, 14.499], [10.353, 3.464, 22.91], [3.218, 9.033, 17.669], [1.618, 7.809, 17.121], [10.351, 10.154, 21.384], [5.101, 9.036, 21.097], [6.777, 5.106, 19.232], [5.021, 6.418, 18.795], [5.1, 6.314, 20.898], [5.102, 3.784, 21.088], [6.849, 3.465, 22.907], [1.3, 2.468, 16.876], [8.601, 9.039, 21.092], [5.123, 1.407, 18.693], [6.851, 4.903, 21.378], [10.354, 6.27, 22.849], [10.349, 1.021, 22.861], [6.797, 2.521, 18.887], [1.6, 9.034, 21.093], [10.393, 5.08, 19.212], [3.347, 5.165, 19.188], [1.6, 7.562, 22.481], [3.488, 10.408, 19.172], [3.21, 2.807, 16.29], [8.602, 3.789, 21.095], [7.165, 8.35, 15.927], [3.172, 7.607, 19.069], [8.547, 5.107, 17.244], [6.801, 9.159, 17.746], [5.109, 1.063, 20.9], [8.601, 6.316, 20.895], [3.348, 8.71, 22.912], [6.85, 10.479, 19.327], [5.202, 2.745, 16.825], [3.278, 1.005, 15.599], [6.76, 4.011, 17.339], [1.601, 2.315, 22.486], [8.617, 6.283, 18.864], [5.1, 7.563, 22.484], [9.844, 3.96, 15.184], [10.276, 2.446, 18.874], [10.353, 4.901, 21.378], [3.352, 6.267, 22.853], [1.606, 6.311, 20.895], [10.349, 8.711, 22.908], [3.351, 10.148, 21.383], [10.403, 9.174, 17.507], [6.85, 6.271, 22.852], [6.851, 8.712, 22.91], [8.602, 1.069, 20.9], [1.513, 1.349, 18.721], [1.603, 3.782, 21.091], [10.143, 7.598, 18.665], [3.352, 3.462, 22.908], [3.352, 4.9, 21.378], [8.6, 7.566, 22.48], [5.103, 2.317, 22.482], [3.354, 1.02, 22.853], [8.564, 1.286, 18.788], [1.597, 1.062, 20.903], [7.139, 7.612, 18.93], [3.357, 8.351, 11.524], [6.851, 10.154, 21.385], [10.228, 3.77, 17.197], [5.062, 8.129, 17.666], [3.296, 2.326, 18.434], [8.602, 2.316, 22.487], [1.55, 10.328, 17.37], [10.317, 10.416, 19.242], [6.856, 1.022, 22.86], [1.314, 5.165, 16.968], [8.463, 2.396, 17.031], [1.631, 6.274, 18.715], [5.385, 7.441, 15.862], [5.442, 5.526, 17.034], [5.202, 0.18, 14.004], [8.585, 10.236, 17.357], [1.91, 3.429, 8.446], [8.073, 7.774, 13.622], [7.116, 1.257, 15.536], [1.127, 6.633, 15.277], [3.181, 3.358, 14.335], [0.934, 0.363, 13.161], [0.478, 2.74, 11.15], [4.785, 4.745, 12.602], [4.658, 3.19, 10.156], [5.7, 0.276, 17.079]]}, "structure_after_r2SCAN": {"cell_angstrom": [10.5, 10.5, 28.0], "elements": "O O O O O O Si Si O Si Si O Si Si O O O Si O O O O O Si O Si O O O O O O Si O O Si Si Si O Si O O O O Si O O O Si O O Si Si Si O Si O O O Si O Si O O O Si O O O Si O O O Hf O Hf O O Hf O O O O O Hf Hf O O O O O O Hf O Hf O O O O Hf O O O O O O Hf Hf Hf Hf O O Hf O O O Hf Hf O O O Hf O O O Hf Hf Hf O Hf O O O Hf Hf O O Hf O O O O O Hf Li O O O Li O Y Y O Li Li Li Li O", "tags": "01001011010111000000111110000110010111011001010100001110001000111111111121122112221212221211211211112221111212112222212221212222212112111211211111111111111111", "positions_angstrom": [[6.141, 8.973, 7.384], [7.452, 3.065, 15.162], [9.391, 1.949, 9.144], [10.166, 5.298, 6.338], [0.832, 7.696, 9.91], [6.963, 2.756, 8.496], [8.337, 3.198, 9.281], [8.579, 8.45, 14.918], [1.742, 6.793, 5.566], [2.481, 8.355, 12.953], [8.683, 5.002, 6.944], [10.031, 8.205, 15.61], [8.814, 3.536, 14.382], [3.814, 10.161, 14.865], [5.403, 3.307, 6.538], [3.148, 7.397, 7.742], [1.824, 9.548, 8.067], [3.17, 6.574, 6.338], [3.683, 3.306, 8.516], [4.172, 9.455, 9.133], [2.687, 9.819, 13.709], [9.141, 2.438, 13.137], [9.586, 6.497, 11.631], [2.477, 4.82, 11.097], [5.396, 7.47, 10.28], [0.199, 6.823, 6.088], [8.494, 9.266, 6.66], [4.538, 7.1, 5.609], [6.724, 8.22, 5.088], [1.541, 3.619, 10.594], [4.356, 1.937, 12.725], [7.877, 6.436, 6.722], [0.592, 8.653, 8.654], [1.58, 5.976, 11.77], [10.077, 9.801, 9.137], [9.042, 0.416, 9.594], [0.557, 7.15, 11.397], [5.382, 0.672, 12.612], [7.638, 0.006, 8.898], [9.242, 6.215, 13.226], [6.842, 1.372, 12.567], [3.407, 5.007, 6.589], [8.854, 4.558, 8.517], [2.924, 7.164, 13.912], [5.357, 8.448, 6.027], [8.35, 4.875, 13.535], [4.016, 9.436, 6.369], [3.438, 4.264, 12.354], [8.147, 7.855, 5.878], [7.968, 3.675, 6.258], [6.979, 1.038, 6.551], [7.304, 10.127, 7.371], [4.566, 8.839, 10.59], [5.057, 5.873, 9.955], [8.908, 0.582, 11.21], [4.506, 4.257, 7.505], [0.11, 7.644, 7.49], [5.345, 5.358, 8.418], [5.282, 10.116, 11.383], [3.329, 9.028, 7.817], [9.567, 7.525, 5.11], [6.842, 2.643, 6.886], [8.035, 3.098, 10.879], [10.575, 5.995, 14.061], [3.44, 5.668, 10.106], [8.233, 1.869, 11.954], [1.772, 2.286, 13.297], [3.976, 8.907, 15.792], [5.821, 4.827, 10.868], [3.191, 2.968, 13.353], [0.926, 8.346, 12.449], [8.327, 10.0, 14.609], [10.564, 2.802, 22.917], [3.375, 8.395, 17.639], [1.888, 7.017, 17.018], [10.562, 9.492, 21.391], [5.312, 8.374, 21.104], [6.996, 4.497, 19.267], [5.261, 5.871, 18.795], [5.311, 5.652, 20.905], [5.313, 3.122, 21.095], [7.06, 2.803, 22.914], [1.428, 1.809, 16.976], [8.812, 8.377, 21.099], [5.295, 0.833, 18.744], [7.062, 4.241, 21.385], [10.564, 5.608, 22.857], [10.56, 0.359, 22.868], [6.999, 1.893, 18.985], [1.811, 8.372, 21.1], [10.635, 4.44, 19.149], [3.622, 4.51, 19.186], [1.811, 6.9, 22.488], [3.672, 9.771, 19.152], [3.268, 2.718, 16.723], [8.813, 3.127, 21.102], [7.406, 7.832, 15.898], [3.417, 6.961, 19.09], [8.757, 4.549, 17.308], [6.949, 8.611, 17.7], [5.32, 0.401, 20.907], [8.812, 5.655, 20.902], [3.559, 8.048, 22.919], [6.998, 9.842, 19.344], [5.344, 2.272, 17.007], [3.365, 1.081, 15.45], [6.999, 3.415, 17.475], [1.812, 1.653, 22.493], [8.825, 5.746, 18.882], [5.311, 6.901, 22.491], [10.134, 3.52, 15.303], [10.446, 1.79, 18.969], [10.564, 4.239, 21.385], [3.562, 5.606, 22.86], [1.816, 5.649, 20.902], [10.56, 8.05, 22.916], [3.562, 9.486, 21.39], [10.621, 8.542, 17.457], [7.061, 5.609, 22.86], [7.062, 8.05, 22.917], [8.813, 0.407, 20.908], [1.674, 0.664, 18.748], [1.814, 3.12, 21.098], [10.383, 6.959, 18.624], [3.563, 2.8, 22.916], [3.563, 4.238, 21.386], [8.811, 6.905, 22.487], [5.314, 1.655, 22.49], [3.564, 0.358, 22.86], [8.735, 0.647, 18.814], [1.808, 0.4, 20.91], [7.271, 7.002, 18.871], [3.35, 8.464, 11.572], [7.062, 9.492, 21.392], [10.408, 3.14, 17.34], [5.226, 7.505, 17.508], [3.432, 1.755, 18.6], [8.812, 1.654, 22.494], [1.758, 9.684, 17.317], [10.584, 9.759, 19.26], [7.066, 0.36, 22.868], [1.951, 4.289, 17.044], [8.641, 1.866, 17.113], [1.918, 5.613, 18.697], [5.903, 6.619, 15.903], [5.651, 4.936, 17.08], [5.289, -0.068, 14.073], [8.798, 9.568, 17.501], [1.985, 2.97, 8.973], [8.397, 7.544, 13.593], [7.012, 0.891, 15.456], [1.848, 5.664, 15.092], [3.413, 3.721, 14.819], [1.413, 0.858, 14.379], [0.581, 2.909, 12.089], [5.41, 4.65, 12.559], [5.146, 3.25, 9.843], [5.905, -0.22, 17.098]]}, "run_times": ["melt and quench of 2 cells with the learned potential PET-MAD, 64 runs (158 atoms): 1,985 to 5,179 s each on 4 vCPUs (AMD EPYC, Intel Xeon).", "r²SCAN relaxation, 127 runs (158 atoms): 90 to 595 s each on 16 vCPUs (AMD EPYC, Intel Xeon).", "HSE06 single point, 4 runs (158 atoms): 403 to 1,016 s each on 16 vCPUs (AMD EPYC, Intel Xeon)."]}